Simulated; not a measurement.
{"formula": "K3AgMn2Cl8", "space_group": "P-3m1", "property": "relaxed structure and formation energy", "method": {"name": "r²SCAN+U+rVV10 (U = 1.7 eV on Mn)", "program": "dft", "known_error": "On oxides and halides with a U in our tests, it missed measured formation enthalpies by 0.03 eV per atom and volumes by 2% on average. Its competing phases and elements may have used any of our builds. Put on one zero, their energies agreed within 0.13 meV per atom in nine of ten, but about one magnetic run in fifty ended in another state."}, "notes": ["A learned potential took the relaxation's first steps, and DFT finished it. No distortion of lower symmetry was looked for, except any that an order of spins or orbitals brings, so the crystal may be unstable against one.", "The hull is built from a list of measured and predicted phases of these elements, in the same method. Most of those were relaxed by a learned potential and then loosely by DFT, which in a few left the potential's cell as it was.", "The energies of the metals with a U, and of O₂, F₂ and Cl₂, each have a shift that is fitted to measured formation enthalpies.", "A label such as K1 counts that element's sites, in the structure's order.", "The formation energy is relative to bcc K, fcc Ag, Mn's fitted energy and Cl₂'s fitted energy.", "Our list of phases has no other structure of this formula, so none was compared.", "Its gap is called direct or indirect in the zone of the magnetic cell, which is twice as large as the crystal's primitive cell and folds its bands.", "In our tests on five chlorides and bromides, the gap in r²SCAN with a U was up to 1.5 eV too narrow.", "r²SCAN+U+rVV10 can choose the wrong magnetic order, or give one to a crystal that really has none."], "values": {"formation_energy_eV_per_atom": -1.686, "energy_above_hull_meV_per_atom": 95, "band_gap_eV": 3.32, "gap_is_direct": false, "least_direct_gap_eV": 3.33, "density_g_per_cm3": 2.59, "volume_Å3_per_atom": 28.35, "magnetic_order": "antiferromagnetic", "kind_of_order_is_decided_in_this_method": true, "net_moment_μB_per_formula_unit": 0.0, "dimensions_of_bonding": 3, "is_polar": false, "nearest_neighbours_Å": {"Mn–Cl": 2.29, "Ag–Cl": 2.67, "K–Cl": 2.95}, "neighbours": {"K1": "6 Cl at 3.42 Å", "K2": "10 Cl (1 at 2.95, 3 at 3.32 and 6 at 3.69 Å) and 1 Mn at 3.69 Å", "Ag": "6 Cl at 2.67 Å [AgCl₆ octahedron, angles 83 to 97°]", "Mn": "4 Cl (1 at 2.29 and 3 at 2.37 Å) [MnCl₄ tetrahedron, angles 100 to 118°]", "Cl1": "1 Mn at 2.29 Å and 1 K at 2.95 Å", "Cl2": "1 Mn at 2.37 Å, 1 Ag at 2.67 Å (Mn–Cl–Ag 168°) and 4 K (1 at 3.32, 1 at 3.42 and 2 at 3.69 Å)"}, "lowest_mixture_of_other_formulas": [{"formula": "KMnCl3", "space_group": "Pnma", "share_of_atoms": 0.536, "formation_energy_eV_per_atom": -1.919, "structure_is_from": "the Materials Project"}, {"formula": "K3AgMnCl6", "space_group": "R-3c", "share_of_atoms": 0.393, "formation_energy_eV_per_atom": -1.804, "structure_is_by_analogy": true}, {"formula": "AgCl", "space_group": "Fm-3m", "share_of_atoms": 0.071, "formation_energy_eV_per_atom": -0.617, "structure_is_from": "the Materials Project"}], "energy_above_that_mixture_meV_per_atom": 95}, "structure": {"cell": {"a": 7.166, "c": 8.927}, "sites": [["K", "1a", 0, 0, 0], ["K", "2d", "1/3", "2/3", 0.4039], ["Ag", "1b", 0, 0, 0.5], ["Mn", "2d", "1/3", "2/3", 0.8169], ["Cl", "2d", "1/3", "2/3", 0.0736], ["Cl", "6i", 0.1648, 0.8352, 0.693]], "relaxed_in": "r²SCAN+U+rVV10 (U = 1.7 eV on Mn)", "before_relaxation": {"source": "a calculated one from the Alexandria database", "space_group": "P-3m1", "cell": {"a": 7.374, "c": 9.018}, "sites": [["K", "1a", 0, 0, 0], ["K", "2d", "1/3", "2/3", 0.3915], ["Ag", "1b", 0, 0, 0.5], ["Mn", "2d", "1/3", "2/3", 0.8058], ["Cl", "2d", "1/3", "2/3", 0.0587], ["Cl", "6i", 0.167, 0.833, 0.6908]]}}, "notes_on_the_results": {"notes": ["Through its 6 Cl, Ag shares corners with 6 Mn. Through its 4 Cl, Mn shares corners with 3 Ag. That count leaves out K.", "Occupations of the d shells' natural orbitals, out of 1 for each spin, with U = 1.7 eV on Mn: Mn, majority 1.00 × 2, 0.99 × 3 and minority 0.08 × 3, 0.04 × 2."]}, "run_times": {"relaxation_and_ground_state": ["The learned potential PET-OMat, first guess at the structure, which DFT may not use (14 atoms): 8 s on 4 vCPUs (Intel Xeon).", "r²SCAN+U+rVV10 single point, 4 runs (14 atoms, spin-polarised): from 15 s to 21 s (both of those: 36 k-points, light settings) on 4 vCPUs (Intel Xeon), summing to 72 s.", "r²SCAN+U+rVV10 single point, 9 runs (spin-polarised): from 5 s (14 atoms, 135 k-points) to 20 s (28 atoms, 24 k-points, light settings) on 16 vCPUs, summing to 2.2 min.", "r²SCAN+U+rVV10 relaxation (14 atoms, 36 k-points, spin-polarised, 6 steps): 6 s on 16 vCPUs (AMD EPYC).", "r²SCAN+U+rVV10 single point with band energies, 2 runs (28 atoms, 72 k-points, spin-polarised): 29 s (bands at 12 k-points) and 1.9 min (bands at 59 k-points) on 16 vCPUs.", "Together these used 80 vCPU-minutes."]}}